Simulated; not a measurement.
{"material": "amorphous SiO₂/largely crystalline HfO₂ with an oxide layer of 50% B and 50% Lu", "family": "dipole layers between amorphous silica and largely crystalline hafnia", "design": {"dopant": "B", "codopant": "Lu", "share": 50}, "added_cations_1e14_per_cm2": {"B": 3.63, "Lu": 3.63}, "method": "Learned potentials made this structure. NEP89 quenched the two films, and PET-MAD relaxed them, and then, with every mass set to 25 u, melted the middle of the stack at 5000 K, held it at 3200 K for 4.5 ps, cooled it to 1400 K in 9 ps and then to 100 K, and relaxed it. r²SCAN at 500 eV (PAW, Γ point, dipole correction) then relaxed it for up to 12 steps, towards 0.12 eV/Å. Atoms tagged 0 stayed where the potentials put them, and those tagged 2 moved as one body. The undoped stacks' and crystalline oxides' values were calculated beforehand in the DFT code, with the same PAW files. A threshold shift is the vacuum step of a blank, which is the same stack with a layer of HfO₂, less this stack's.", "check_against_measurements": "This method missed its check: for six elements, differences between mean shifts were 0.32 V off, where 0.25 was allowed and predicting no change gives 0.44. That supports a large change's direction, and not its size. The other quantities are unchecked. No measured shift was compared for B. No measured shift was compared for Lu.", "limits": "There is no silicon channel, gate metal or fixed charge, and the layer was put at the interface by hand. The potentials have no explicit long-range electrostatics. PET-MAD's energies favour large dipoles more than r²SCAN's do, so it probably exaggerates differences between layers. The slab's free faces can set its gap. The melt's height is fixed by an assumed volume for each oxide, which the added thickness mostly repeats.", "note": "This is one small glass. Its step scatters from glass to glass by 0.6 to 1.2 V, depending on the layer, so only the mean of many is a prediction. A state's shares are as the DFT code divides it among the atoms, and another division would give other shares.", "zero_of_the_shifts": "The blank only adds HfO₂ to HfO₂, which should shift nothing, yet its vacuum step lies 0.26 ± 0.05 V from that of the stack with no layer, for an unknown cause. So the zero of these shifts is unsure by about that much, and those from the blank were mostly more negative than the measured ones. This layer's mean shift is negative from the blank and positive from the stack with no layer, so the calculation doesn't show which way it moves a threshold.", "threshold_shift_of_all_cells_V": {"mean": -0.141, "standard_error": 0.079, "cells": 125, "mean_from_the_stack_with_no_layer": 0.133}, "r2SCAN": {"vacuum_step_hafnia_less_silica_eV": -0.103, "slab_gap_eV": 4.161, "highest_filled_state_shares": {"O": 0.87, "Si": 0.0, "Hf": 0.03, "Lu": 0.09, "B": 0.0}, "lowest_empty_state_shares": {"O": 0.65, "Si": 0.26, "Hf": 0.09, "Lu": 0.01, "B": 0.0}, "threshold_shift_V": -1.481, "largest_force_left_eV_per_angstrom": 0.099, "dopants": {"B": {"effective_coordination_number": 2.95, "oxygen_bond_angstrom": 1.371, "share_of_its_oxygens_on_Si": 0.5, "share_of_its_oxygens_on_Hf": 0.42}, "Lu": {"effective_coordination_number": 5.36, "oxygen_bond_angstrom": 2.235, "share_of_its_oxygens_on_Si": 0.35, "share_of_its_oxygens_on_Hf": 0.65}}, "Si_O_Si_bridges": 39, "oxygens_on_one_Si": 17, "O_O_bonds": 0}, "structure_from_the_learned_potentials": {"cell_angstrom": [10.5, 10.5, 29.0], "elements": "O O Si O O O O Si O O O Si O O O Si O Si Si O O O O O O O Si O Si Si O O O Si O O Si O Si O Si O O O O Si O O Si O Si O O O O Si O O Si O O Si Si O O Si Si O Si Si O O O Hf O Hf O Hf Hf Hf Hf Hf O O O O O Hf O O O O O O O Hf O Hf O Hf O Hf O O Hf O Hf O Hf O O O Hf O O O O Hf O O O O O Hf O Hf Hf O O O Hf O Hf O O O O Hf O Hf O O O O O O O Lu B B Lu B Lu O O O Lu O O O O O O B", "tags": "01110110011110011111010011011001010100000110011000001100011110110000110111122212122222121112121122212221112212111122212212121121121111112222212111111111111111111111", "positions_angstrom": [[8.967, 6.445, 8.311], [9.374, 9.036, 15.113], [9.613, 0.809, 9.819], [5.095, 6.837, 9.804], [9.405, 0.626, 8.197], [7.789, 7.048, 14.456], [9.44, 4.829, 10.478], [9.169, 3.607, 6.442], [5.308, 5.463, 5.483], [6.231, 5.231, 11.488], [5.45, 0.198, 11.588], [8.576, 8.946, 11.094], [1.666, 9.436, 12.125], [7.286, 8.563, 8.074], [1.901, 3.538, 7.724], [0.433, 8.812, 15.363], [8.438, 10.49, 10.662], [2.005, 4.34, 9.124], [8.155, 8.61, 14.184], [2.754, 9.5, 9.788], [4.008, 9.13, 7.564], [3.577, 4.755, 9.328], [6.119, 5.39, 7.916], [0.86, 5.498, 8.984], [3.033, 1.158, 11.184], [5.533, 3.893, 17.823], [3.455, 10.267, 8.559], [7.201, 3.23, 12.945], [2.009, 10.417, 10.897], [6.698, 5.622, 6.364], [3.082, 10.198, 5.402], [0.586, 0.377, 10.296], [2.336, 0.606, 7.735], [9.772, 4.762, 16.96], [7.866, 4.524, 6.017], [3.122, 9.45, 14.001], [9.377, 0.523, 6.57], [7.292, 7.122, 6.008], [1.704, 3.716, 6.121], [3.676, 7.601, 5.268], [1.979, 0.696, 6.14], [6.984, 9.643, 14.488], [5.611, 7.737, 12.348], [3.804, 6.419, 7.448], [4.608, 0.813, 9.082], [3.394, 4.226, 14.154], [4.621, 3.874, 13.179], [8.884, 2.026, 6.118], [8.414, 7.812, 8.985], [9.402, 3.874, 8.027], [4.685, 5.792, 8.639], [0.396, 0.261, 5.992], [1.35, 3.5, 10.372], [3.269, 5.85, 14.29], [2.661, 4.949, 5.558], [9.754, 5.168, 8.932], [0.123, 4.007, 5.76], [9.461, 2.302, 10.395], [5.893, 3.729, 12.162], [2.068, 3.464, 13.642], [7.489, 7.686, 10.479], [7.172, 8.71, 6.441], [10.317, 3.538, 10.987], [5.306, 2.746, 10.954], [8.358, 9.813, 6.072], [4.127, 9.036, 5.947], [3.829, 6.07, 5.865], [2.122, 2.226, 5.564], [5.995, 6.798, 11.158], [4.656, 1.26, 10.714], [5.762, 9.239, 5.775], [9.601, 8.478, 9.858], [9.0, 9.4, 18.034], [5.44, 0.457, 19.338], [0.179, 2.078, 14.231], [3.81, 9.404, 22.197], [0.308, 5.522, 23.677], [2.057, 1.567, 23.301], [3.298, 10.343, 15.985], [7.305, 4.16, 22.207], [3.775, 8.156, 18.448], [2.058, 6.819, 23.305], [9.048, 5.57, 21.726], [7.31, 7.968, 23.732], [9.045, 0.319, 21.714], [0.307, 7.965, 23.728], [3.952, 9.508, 20.033], [0.307, 4.156, 22.203], [1.095, 10.27, 15.623], [0.316, 4.376, 20.154], [7.284, 1.213, 18.745], [5.56, 8.289, 21.916], [3.798, 1.724, 19.452], [2.056, 5.569, 21.722], [3.649, 5.995, 17.945], [7.308, 8.226, 18.47], [7.305, 2.715, 23.73], [7.307, 9.406, 22.198], [9.054, 3.043, 21.914], [5.495, 5.179, 19.479], [9.056, 8.289, 21.913], [0.306, 9.405, 22.199], [7.302, 0.273, 23.672], [8.919, 5.373, 15.65], [4.204, 6.163, 16.005], [1.934, 7.345, 19.218], [9.053, 1.569, 23.3], [5.556, 3.043, 21.916], [0.107, 8.011, 18.546], [5.559, 5.572, 21.724], [5.692, 7.093, 19.12], [4.847, 1.092, 17.37], [9.081, 5.179, 19.621], [7.334, 9.524, 20.097], [3.809, 0.27, 23.67], [2.059, 3.04, 21.911], [0.308, 2.713, 23.723], [8.961, 0.345, 19.426], [5.554, 0.32, 21.712], [3.808, 7.964, 23.728], [3.776, 4.505, 20.125], [2.058, 8.29, 21.913], [6.035, 5.366, 16.027], [5.559, 6.819, 23.31], [8.628, 4.205, 17.948], [3.661, 2.791, 17.538], [5.555, 1.566, 23.3], [6.731, 3.055, 15.89], [0.061, 3.599, 16.219], [0.299, 0.272, 23.67], [0.215, 1.562, 16.357], [8.769, 1.416, 15.842], [2.013, 5.239, 19.369], [2.395, 1.622, 16.484], [8.924, 7.142, 19.377], [0.271, 9.542, 19.992], [7.304, 5.523, 23.688], [9.056, 6.82, 23.309], [3.804, 2.712, 23.73], [3.808, 4.156, 22.204], [2.054, 0.317, 21.718], [5.756, 9.408, 17.95], [3.807, 5.522, 23.679], [0.115, 5.758, 17.982], [3.738, 3.947, 15.752], [4.0, 8.142, 16.36], [8.69, 8.677, 12.628], [2.014, 0.516, 19.502], [0.794, 3.022, 13.52], [6.149, 4.081, 16.542], [6.65, 0.811, 16.212], [8.07, 6.507, 15.692], [8.554, 3.166, 14.54], [4.886, 0.478, 14.971], [2.61, 9.724, 17.882], [1.11, 8.196, 14.027], [5.181, 9.626, 13.285], [7.247, 4.462, 20.113], [0.645, 7.918, 16.66], [2.071, 3.651, 18.259], [10.411, 3.648, 12.596], [7.805, 7.145, 16.845], [0.055, 1.238, 18.423], [1.997, 9.013, 13.377]]}, "structure_after_r2SCAN": {"cell_angstrom": [10.5, 10.5, 29.0], "elements": "O O Si O O O O Si O O O Si O O O Si O Si Si O O O O O O O Si O Si Si O O O Si O O Si O Si O Si O O O O Si O O Si O Si O O O O Si O O Si O O Si Si O O Si Si O Si Si O O O Hf O Hf O Hf Hf Hf Hf Hf O O O O O Hf O O O O O O O Hf O Hf O Hf O Hf O O Hf O Hf O Hf O O O Hf O O O O Hf O O O O O Hf O Hf Hf O O O Hf O Hf O O O O Hf O Hf O O O O O O O Lu B B Lu B Lu O O O Lu O O O O O O B", "tags": "01110110011110011111010011011001010100000110011000001100011110110000110111122212122222121112121122212221112212111122212212121121121111112222212111111111111111111111", "positions_angstrom": [[8.967, 6.445, 8.311], [9.385, 8.903, 15.074], [9.619, 0.815, 9.812], [5.108, 6.827, 9.804], [9.405, 0.626, 8.197], [7.826, 6.931, 14.325], [9.456, 4.828, 10.484], [9.169, 3.607, 6.442], [5.308, 5.463, 5.483], [6.263, 5.181, 11.443], [5.492, 0.15, 11.527], [8.584, 8.949, 11.072], [1.64, 9.451, 12.11], [7.286, 8.563, 8.074], [1.901, 3.538, 7.724], [0.442, 8.647, 15.29], [8.44, 10.49, 10.642], [2.004, 4.339, 9.127], [8.169, 8.508, 14.132], [2.746, 9.497, 9.778], [4.008, 9.13, 7.564], [3.576, 4.756, 9.319], [6.119, 5.39, 7.916], [0.86, 5.498, 8.984], [3.067, 1.136, 11.185], [5.552, 3.712, 17.703], [3.455, 10.267, 8.559], [7.283, 3.147, 12.828], [2.012, 10.422, 10.892], [6.698, 5.622, 6.364], [3.082, 10.198, 5.402], [0.6, 0.401, 10.28], [2.336, 0.606, 7.735], [9.765, 4.617, 16.838], [7.866, 4.524, 6.017], [3.135, 9.306, 13.943], [9.377, 0.523, 6.57], [7.292, 7.122, 6.008], [1.704, 3.716, 6.121], [3.676, 7.601, 5.268], [1.979, 0.696, 6.14], [6.991, 9.526, 14.455], [5.657, 7.682, 12.344], [3.804, 6.419, 7.448], [4.608, 0.813, 9.082], [3.437, 4.04, 14.077], [4.701, 3.742, 13.129], [8.884, 2.026, 6.118], [8.414, 7.812, 8.985], [9.402, 3.874, 8.027], [4.685, 5.792, 8.639], [0.396, 0.261, 5.992], [1.349, 3.49, 10.36], [3.256, 5.656, 14.209], [2.661, 4.949, 5.558], [9.754, 5.168, 8.932], [0.123, 4.007, 5.76], [9.456, 2.31, 10.369], [5.957, 3.663, 12.099], [2.145, 3.262, 13.516], [7.5, 7.675, 10.468], [7.172, 8.71, 6.441], [10.322, 3.526, 10.987], [5.36, 2.708, 10.882], [8.358, 9.813, 6.072], [4.127, 9.036, 5.947], [3.829, 6.07, 5.865], [2.122, 2.226, 5.564], [6.022, 6.751, 11.147], [4.682, 1.235, 10.698], [5.762, 9.239, 5.775], [9.608, 8.484, 9.837], [9.001, 9.186, 17.942], [5.439, 0.224, 19.264], [0.255, 1.893, 14.142], [3.796, 9.156, 22.09], [0.294, 5.275, 23.57], [2.043, 1.32, 23.194], [3.323, 10.184, 15.938], [7.291, 3.912, 22.1], [3.77, 7.931, 18.353], [2.044, 6.572, 23.198], [9.034, 5.322, 21.619], [7.296, 7.72, 23.625], [9.032, 0.072, 21.607], [0.294, 7.718, 23.621], [3.963, 9.266, 19.934], [0.293, 3.909, 22.096], [1.118, 10.092, 15.574], [0.293, 4.162, 20.043], [7.288, 0.985, 18.638], [5.546, 8.042, 21.81], [3.798, 1.502, 19.394], [2.043, 5.321, 21.615], [3.641, 5.787, 17.846], [7.299, 8.013, 18.357], [7.291, 2.467, 23.623], [7.293, 9.158, 22.091], [9.04, 2.796, 21.807], [5.501, 4.956, 19.393], [9.043, 8.042, 21.806], [0.292, 9.157, 22.092], [7.288, 0.025, 23.565], [8.957, 5.249, 15.511], [4.211, 5.969, 15.915], [1.926, 7.126, 19.12], [9.039, 1.322, 23.193], [5.542, 2.796, 21.809], [0.101, 7.796, 18.443], [5.545, 5.324, 21.617], [5.709, 6.858, 19.006], [4.844, 0.895, 17.318], [9.061, 4.964, 19.517], [7.328, 9.303, 19.994], [3.795, 0.022, 23.564], [2.045, 2.793, 21.804], [0.294, 2.465, 23.616], [8.959, 0.114, 19.341], [5.541, 0.073, 21.605], [3.794, 7.717, 23.621], [3.779, 4.265, 20.003], [2.044, 8.042, 21.806], [6.053, 5.189, 15.907], [5.545, 6.571, 23.203], [8.583, 4.082, 17.788], [3.687, 2.604, 17.492], [5.541, 1.318, 23.194], [6.773, 2.889, 15.782], [0.034, 3.434, 16.107], [0.285, 0.025, 23.563], [0.242, 1.392, 16.284], [8.816, 1.241, 15.75], [2.007, 5.018, 19.272], [2.417, 1.448, 16.433], [8.912, 6.923, 19.274], [0.262, 9.318, 19.895], [7.29, 5.275, 23.581], [9.042, 6.573, 23.202], [3.79, 2.465, 23.623], [3.794, 3.909, 22.097], [2.041, 0.07, 21.611], [5.76, 9.2, 17.852], [3.793, 5.275, 23.572], [0.12, 5.57, 17.879], [3.763, 3.745, 15.668], [4.03, 7.939, 16.276], [8.725, 8.674, 12.594], [2.003, 0.311, 19.404], [0.855, 2.863, 13.456], [6.178, 3.913, 16.432], [6.69, 0.662, 16.176], [8.101, 6.374, 15.555], [8.611, 3.016, 14.458], [4.893, 0.382, 14.922], [2.617, 9.514, 17.798], [1.104, 8.078, 13.924], [5.189, 9.585, 13.238], [7.242, 4.215, 20.008], [0.651, 7.711, 16.553], [2.054, 3.438, 18.157], [10.441, 3.556, 12.595], [7.812, 6.994, 16.71], [0.056, 1.021, 18.335], [1.99, 8.93, 13.318]]}, "run_times": ["melt and quench of 2 cells with the learned potential PET-MAD, 64 runs (164 atoms): 3,859 to 5,714 s each on 4 vCPUs (AMD EPYC, Intel Xeon).", "r²SCAN relaxation, 127 runs (164 atoms): 118 to 786 s each on 16 vCPUs (AMD EPYC, Intel Xeon).", "HSE06 single point, 4 runs (164 atoms): 453 to 815 s each on 16 vCPUs (AMD EPYC, Intel Xeon)."]}